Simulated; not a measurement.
{"formula": "CrZrSnO6", "space_group": "P4_2nm", "property": "orbital make-up of the electronic states", "method": {"name": "r²SCAN+U (U = 1 eV on Cr), with Löwdin's projections of the states", "program": "our DFT code", "known_error": "In our tests on eleven compounds of Cr to Ni, VASP's U, which acts on other orbitals than our DFT code's, gave the d states 1 to 9 points more of the valence edge, in one made the lowest empty state another band's, and moved the d states' centre up by up to 0.4 eV and the anion's p down by up to 0.6 in the five where those were compared, while another choice of orbitals often changes a share by 10 to 60% of itself."}, "notes": ["Our DFT code projects the states on free atoms' orbitals, made orthogonal by Löwdin's method, and our own script averages over energy, so counts and shares are approximate.", "A shell's centre is the mean energy of the middle 80% of its filled states, over all its element's atoms, and its marks are the means around their 10% and 90% points. Its count includes its share of the bonds, so a formally empty shell has one too.", "What a shell has below the lowest energy that is counted, as in the 2s bands of N, O and F, is left out, so its count can be short.", "Energies are from the valence-band top, and states are counted down to −12 eV, or −17 for Sn 5s. A shell may have gaps between its marks, so its centre is a mean and needn't be a level. Weight in a distant band can pull a mark far out, and the centre too.", "The U lowers the filled states of the shell that it acts on and raises the empty ones, so these figures depend on its size.", "The shares of the highest filled and the lowest empty state are means over any states that are degenerate with them. Those within 0.3 eV can differ, since a flatter band nearby can outweigh that state.", "The rest of the states lies in shells that aren't named, such as most elements' outer s, or in no orbital, as between the atoms. Most metals' empty p shells aren't projected on, so their neighbours' counts and shares take in part of that weight.", "These states are calculated without spin–orbit coupling, which would split Sn 5p.", "The remaining notes are on the crystal's structure and ground state.", "r²SCAN+U can choose the wrong magnetic order, or give one to a crystal that really has none."], "caution": "The crystal's structure or ground state is in some doubt; see the notes after the results.", "structure": {"cell": {"a": 4.687, "c": 9.4}, "sites": [["Cr", "2a", 0, 0, 0], ["Zr", "2a", 0, 0, 0.3301], ["Sn", "2a", 0, 0, 0.6668], ["O", "4c", 0.1878, 0.1878, 0.8427], ["O", "4c", 0.1925, 0.1925, 0.1573], ["O", "4c", 0.2126, 0.2126, 0.5017]], "relaxed_in": "r²SCAN+U (U = 1 eV on Cr)", "starting_structure": "a calculated one from the Alexandria database"}, "values": {"filled_shells": {"Cr 3d": {"electrons_per_atom": 3.9, "centre_eV": -2.83, "lower_mark_eV": -5.0, "upper_mark_eV": -0.3}, "Zr 4d": {"electrons_per_atom": 1.7, "centre_eV": -3.5, "lower_mark_eV": -5.6, "upper_mark_eV": -1.4}, "Sn 5s": {"electrons_per_atom": 0.6, "centre_eV": -6.7, "lower_mark_eV": -7.1, "upper_mark_eV": -3.6}, "Sn 5p": {"electrons_per_atom": 0.9, "centre_eV": -4.25, "lower_mark_eV": -5.4, "upper_mark_eV": -1.8}, "O 2p": {"electrons_per_atom": 4.9, "centre_eV": -2.61, "lower_mark_eV": -5.1, "upper_mark_eV": -0.8}}, "shares_within_0.3_eV_of_the_valence_band_top_percent": {"O 2p": 58, "Cr 3d": 36, "Zr 4d": 2, "Sn 5p": 1, "the rest": 3}, "shares_within_0.3_eV_of_the_conduction_band_bottom_percent": {"Cr 3d": 60, "O 2p": 34, "Zr 4d": 2, "Sn 5p": 1, "the rest": 3}, "shares_of_the_highest_filled_state_percent": {"O 2p": 99}, "shares_of_the_lowest_empty_state_percent": {"Cr 3d": 62, "O 2p": 30, "Zr 4d": 3, "Sn 5p": 1, "the rest": 4}}, "ground_state": {"method": "r²SCAN+U", "program": "our DFT code", "energy_above_hull_meV_per_atom": 109, "magnetic_order": "antiferromagnetic"}, "notes_on_the_results": {"notes": ["The remaining notes are on the crystal's structure and ground state.", "The electrons with a U may settle in several states, and this is the lowest that a search found in this cell.", "In our tests on oxides of tetravalent or pentavalent Cr, so narrow a gap in r²SCAN with a U was typically a quarter of HSE06's. So it may be several times too narrow, though the only one that we could set against measurement was too wide."]}, "run_times": {"this_property": ["Our DFT code, r²SCAN+U single point with density of states (36 atoms, 5×5×5 k-mesh, 9×9×9 k-mesh for the density of states, spin-polarised): 3.6 min on 16 vCPUs (AMD EPYC)."]}}